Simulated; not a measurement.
{"formula": "MnSiO3", "space_group": "C2/c", "property": "the elastic constants, and the bulk, shear and Young's moduli", "method": {"name": "small strains, starting from the crystal as relaxed in vdW-DF-cx", "program": "VASP 6.6.1", "run_in": "vdW-DF-cx", "as_run": ["VASP strained the relaxed crystal, in vdW-DF-cx."], "by_quantity": ["bulk modulus: vdW-DF-cx, Hill's mean"], "in_general": "The cell is strained slightly along each independent direction, its atoms are relaxed, and the elastic constants are read from the stresses, in the ground state's own method and magnetic order. The moduli are Hill's means for a dense polycrystal at 0 K. They say how a perfect crystal gives at first, and nothing of when it yields or breaks. Our DFT code, VASP or ABINIT gives the forces and stresses, and our own scripts fit the constants to them. Outside our DFT code they also relax the atoms, and they correct VASP's stress for its cutoff."}, "notes": ["VASP strained the relaxed crystal, in vdW-DF-cx."], "caution": "Some of these results are doubtful; see the notes after them.", "structure": {"cell": {"a": 9.869, "b": 9.327, "c": 5.305, "beta": 109.14}, "sites": [["Mn", "4e", 0, 0.1091, 0.25], ["Mn", "4e", 0, 0.7549, 0.25], ["Si", "8f", 0.1992, 0.4164, 0.2372], ["O", "8f", 0.1247, 0.0839, 0.6554], ["O", "8f", 0.1256, 0.2625, 0.1308], ["O", "8f", 0.1441, 0.4694, 0.4846]], "relaxed_in": "vdW-DF-cx", "starting_structure": "a measured one from the Crystallography Open Database"}, "values": {"bulk_modulus_in_GPa": 84, "shear_modulus_in_GPa": 40, "Young's_modulus_in_GPa": 104}, "notes_on_the_results": {"notes": ["Elastic constants in GPa (atoms relaxed under strains of about 1%, x along a and y in the plane of a and b): C₁₁ = 133, C₁₂ = 57.5, C₁₃ = 57.9, C₂₂ = 115, C₂₃ = 80.6, C₃₃ = 232, C₄₄ = 53.0, C₅₅ = 28.8, C₆₆ = 41.3, C₁₅ = 20.5, C₂₅ = 21.5, C₃₅ = 29.4, C₄₆ = 3.8.", "A polycrystal, by Hill's mean: bulk modulus 84.0 GPa, shear modulus 40.0 GPa, Young's modulus 104 GPa, Poisson's ratio 0.29. The crystal is so anisotropic that the mean is only a rough guide, since Reuss's and Voigt's bounds put the bulk modulus between 71.1 and 96.9 GPa."]}, "run_times": {"this_calculation": ["The learned potential PET-OMat, finite-difference Hessian to precondition DFT's relaxation, 9 runs (40 atoms): 15 to 27 s each on 4 vCPUs (AMD EPYC), summing to 3.4 min.", "VASP, vdW-DF-cx relaxation in a fixed cell for the elastic constants, 9 runs (40 atoms, 54 k-points, spin-polarised): from 21 min (3 steps) to 79 min (7 steps) on 32 vCPUs, summing to 6.8 h.", "Together these used 218 vCPU-hours."]}}